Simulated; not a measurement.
{"title": "Selective deposition: binding and first reactions of Ru(dmbd)(CO)₃ [tricarbonyl(2,3-dimethylbutadiene)ruthenium] on methylated amorphous SiO₂ (a model of SiOCH), with 2.8 Si–CH₃ and 1.4 OH per nm²", "notation": "A star marks what is bound to the surface. ·H marks a molecule or ligand that has taken up a hydrogen. dmbd is 2,3-dimethylbutadiene and CO is carbonyl.", "series": [{"series": "Selective deposition: Ru(dmbd)(CO)₃ [tricarbonyl(2,3-dimethylbutadiene)ruthenium] on each surface", "what_changes": "the surface"}, {"series": "Selective deposition: each precursor on methylated amorphous SiO₂ (a model of SiOCH), with 2.8 Si–CH₃ and 1.4 OH per nm²", "what_changes": "the precursor"}], "method": {"slab": "The slab was cut from a glass that the learned potential PET-MAD-S 1.6 quenched from the melt, and that r²SCAN+rVV10 relaxed to zero stress. Its lower part is held, and the cut bonds there are capped with H or OH. That potential chose which silanols to condense, and CH₃ then took the place of four of the six OH that were left. One OH lies in the open, and the other is sheltered, on a Si that also bears a CH₃. r²SCAN+rVV10 relaxed that, and found none of a learned potential's annealed forms lower. For this record DFT relaxed all but the 34 held atoms of the slab's 109 (Si₂₉C₄H₂₀O₅₆), in a periodic cell of 12.05 by 12.04 Å at 91° (1.45 nm²) that is 32.5 Å high.", "dft": "Plane-wave PAW DFT in our DFT code, with a cutoff of 540 eV (around which the plane waves fade out), the Γ point alone, Gaussian smearing of 0.01 eV and a dipole correction. Each gas is one molecule in a box, at the same cutoff. Structures were converged on r²SCAN+rVV10's own forces, to 0.03 eV/Å unless a doubt says otherwise, by our optimiser, in which a learned potential only chooses the next point. Each energy is then a single point with a search for lower electronic states, magnetic ones included. The values in HSE06-D3(BJ), optB88-vdW, rev-vdW-DF2 and ωB97M-V are such single points on r²SCAN+rVV10's structures, and not those methods' own minima or saddles. VASP 6.6.1 repeated r²SCAN+rVV10's single points, with its own PAW datasets and a cutoff of 600 eV.", "search_for_poses": "Poses of the whole molecule were proposed by the learned potential PET-MAD-S 1.6.0 and another learned potential, from 240 starts and by brief heating. DFT relaxed 7 of the lowest. The bound state is the lowest that stayed whole, of those and of the reactions' own starts, and a lower one may exist.", "search_for_reactions": "The sorts of reaction were chosen by rule, from the molecule's groups and the face's sites. Each was searched with the potential PET-MAD (PET-MAD-S 1.6, learned from r²SCAN without spin), with D3(BJ) added, from many docked starts at a few sites of each kind and from the lowest poses, by climbing from half-made bonds and by driving them. A second search with a learned potential proposed further paths. DFT followed the likeliest paths of the likeliest sorts, going by their tops and by how firmly their products are held. A product is its own path's, and a lower one may lie at another site. A saddle has a negative curvature in DFT, and was followed down on both sides. No barrier was searched for between the gas, the bound state and a path's own start. A lower path, or another reaction altogether, may exist.", "warnings": "The optimiser's points go through the program's interface for dynamics, which can warn of a trajectory's energy whenever the search jumps to an unrelated structure. A real change of electronic state at a given structure shows against its single point, and is then listed as a doubt.", "states": "All of these are r²SCAN+rVV10's, unless a key names another method. An atom's number is its place in the cell, and a bonded neighbour is any atom within about 1.3 times the sum of the covalent radii, which at a saddle can be a mere contact. Energies count from the surface before the step, with any arriving gas far away. An imaginary wavenumber is from DFT's curvature along a direction that the optimiser's model gave, so its size is a lower limit. A slab's gap and edges are those of the whole thin slab at its k-points, surface states and underside included, so they aren't the material's own. Where a molecule has no bound empty level, its LUMO is a state of its box. The dipole is the whole cell's, and is positive where its positive end is on top. Lists of vibrations hold the other atoms still, and so can give a smaller imaginary one. Positions are those of the molecule and the atoms that hold it, with the vacuum along +z."}, "known_errors": ["This method's transition states missed our check against measurements: r²SCAN+rVV10 put 18 of 19, mostly of small molecules on silicon and metals, lower against the gas than experiments do, and was off by 0.38 eV on average (76% of their mean size, or 3.7 decades in a rate at 250 °C), and rev-vdW-DF2 by 0.30 eV (59%). A second check judged r²SCAN+rVV10's mean errors by pass marks that we fixed beforehand. Its measurements are mostly of small molecules, and its desorptions mostly of weakly bound ones, near 200 K. The 55 free-energy barriers to desorption from metals were 22% off, mostly too high, which passes, but is no better than guessing one value for all (rev-vdW-DF2 was 30% off, mostly too low, and misses). Without Au and Ag r²SCAN+rVV10's error is 32%, which would miss. The 31 on bare oxides and graphite were 18% off, which passes (rev-vdW-DF2 was 29% off, and misses). The 20 prefactors of desorption were 1.5 decades off, mostly too high, which only just passes, but is no better than guessing one value for all. The 16 free-energy barriers to a first reaction on metals were 26% off, mostly too low, which misses (rev-vdW-DF2 was 26% off, mostly too low, and misses). The 14 free-energy barriers to a layer's decomposition on metals were 51% off, mostly too high, which misses, and is no better than guessing one value for all (rev-vdW-DF2 was 50% off, and misses). The worst was four times too high, in a perfect layer that left its fragments no free site, and 3 more layers gave no value. The 10 chances that a precursor reacts at a collision were 4.2 decades off, too high in 8, which misses, and is no better than guessing one value for all (rev-vdW-DF2 was 4.0 decades off, too high in 8, and misses). About half of those references are our estimates from the dose that saturates a face, whereas the calculation is for its best site. The 12 chances that H₂ or CH₄ reacts at a collision with a metal were 1.6 decades off, too high in 12, which passes (rev-vdW-DF2 was 1.0 decades off, too high in 10, and passes). The 43 full layers' densities were 27% off, which misses. On metals the outcome was right for 42 of 43 molecules that react on heating, and 18 of 27 that leave whole, which misses. Another 5 of its slowest cases hadn't ended. No rate was checked for a precursor of Mo, Ru or Hf, on a native oxide, or for any precursor on a layer.", "In r²SCAN+rVV10, 39 bound states moved by 0.02 eV on average (1% of the binding), and by 0.2 eV at most. The tops of 34 fastest reactions moved by 0.11 eV (11% of the barrier): four were lower by 0.1 to 0.5 eV, and three were higher, the worst by 0.8 and 1.2 eV. Once a slower reaction's top fell by 0.5 eV, which made it the fastest. Both searches share their potentials and their rules for sites, so they can miss the same path.", "Outside the rates, energies are electronic ones, extrapolated to no smearing, with no zero-point, thermal or entropy terms and no spin–orbit coupling. They hold for this slab and coverage, and the slab's size wasn't varied for this case.", "The face is one ideal slab, without steps, defects or impurities other than any that its description names, and it carries one such molecule in each cell.", "These are calculated steps on ideal slabs, and no forecast of whether or where a film grows, even where the methods agree. A rule that we built on such steps called 22 of 50 published cases of selective deposition rightly (44%), where always saying “no selectivity” gets 25.", "The SiOCH slab may not be in its lowest form. "], "doubts": ["This is one patch of 1.5 nm² of one glass, whose sites differ from each other and from other patches'. It has strained small rings, and hollows about 5 Å deep. Its methyls are all on top, where a real low-k film also has them inside, and often pores."], "binding": {"value": {"quantity": "adsorption energy, which is negative where it binds. With its sign turned it's the barrier to desorption, if none lies in the way of adsorption", "eV": {"r²SCAN+rVV10": -0.69, "HSE06-D3(BJ)": -0.77, "optB88-vdW": -0.89, "rev-vdW-DF2": -0.59, "ωB97M-V": -0.72, "r²SCAN+rVV10 in VASP": -0.71}, "agreement": "The slab's 5 methods with dispersion agree on the sign, and span 0.30 eV, or 43% of r²SCAN+rVV10's value."}, "relaxed_poses_above_the_lowest_in_r²SCAN+rVV10_eV": "0.00, 0.03, 0.05, 0.05, 0.07, 0.07, 0.07. These are the relaxations' own energies, before any search for a lower magnetic state.", "held_by": "1 hydrogen bond between its O and the face's H", "shortest_distances_Å": {"its O to the face's H": 2.14}, "states": {"the surface alone": {"bonded_neighbours_Å": {"O106": "H107 0.96, Si71 1.62", "H107": "O106 0.96"}, "bader_charges_e": {"O106": -1.43, "H107": 0.61}, "gap_eV": {"r²SCAN+rVV10": 6.29, "HSE06-D3(BJ)": 7.33}, "band_edges_from_the_vacuum_eV": {"r²SCAN+rVV10": {"highest_filled": -7.73, "lowest_empty": -1.43}, "HSE06-D3(BJ)": {"highest_filled": -8.57, "lowest_empty": -1.24}}, "dipole_e_Å": -0.13}, "the free molecule": {"bonded_neighbours_Å": {"Ru110": "C129 1.91, C127 1.91, C131 1.91, C116 2.20, C111 2.20, C114 2.21, C112 2.21", "H118": "C111 1.08", "O132": "C131 1.14"}, "bader_charges_e": {"Ru110": 0.87, "H118": 0.02, "O132": -1.19}, "homo_lumo_gap_eV": {"r²SCAN+rVV10": 4.22, "HSE06-D3(BJ)": 5.02}}, "the bound molecule": {"bonded_neighbours_Å": {"O106": "H107 0.96, Si71 1.62", "H107": "O106 0.96", "Ru110": "C131 1.90, C127 1.91, C129 1.92, C111 2.20, C116 2.21, C112 2.22, C114 2.23", "H118": "C111 1.08", "O132": "C131 1.15"}, "bader_charges_e": {"O106": -1.46, "H107": 0.63, "Ru110": 0.86, "H118": 0.06, "O132": -1.22, "sum over the atoms from the gas": 0.0}, "gap_eV": {"r²SCAN+rVV10": 4.05, "HSE06-D3(BJ)": 4.79}, "dipole_e_Å": -0.28}}, "vibrations": {"method": "r²SCAN+rVV10, harmonic, with imaginary wavenumbers written as negative", "moving_atoms": "C9H11O3Ru", "zero_point_energy_less_the_reactants_eV": 0.04, "wavenumbers_per_cm": [3693, 3206, 3200, 3125, 3120, 3115, 3112, 3086, 3077, 3012, 3000, 2087, 2025, 1993, 1515, 1504, 1496, 1491, 1474, 1467, 1439, 1403, 1398, 1355, 1282, 1209, 1046, 1044, 1029, 1015, 1003, 966, 943, 932, 853, 828, 814, 733, 623, 590, 567, 536, 516, 511, 487, 478, 477, 459, 454, 445, 435, 403, 385, 357, 344, 331, 211, 195, 180, 166, 119, 106, 95, 91, 85, 72, 63, 55, 40, 37, 28, 21]}, "positions_Å": "Si71 10.30 0.61 14.46; O106 11.14 0.78 15.84; H107 11.51 -0.01 16.25; Ru110 14.72 1.23 17.90; C111 12.96 2.54 18.05; C112 14.11 3.36 17.79; C113 14.52 4.46 18.72; C114 14.84 3.05 16.60; C115 16.04 3.82 16.17; C116 14.37 1.93 15.83; H117 12.49 2.68 19.02; H118 12.27 2.29 17.26; H119 14.12 4.28 19.72; H120 15.60 4.57 18.80; H121 14.10 5.41 18.37; H122 16.64 4.20 17.00; H123 15.71 4.69 15.58; H124 16.67 3.21 15.52; H125 15.03 1.60 15.04; H126 13.32 1.82 15.62; C127 14.93 1.20 19.80; O128 15.00 1.21 20.94; C129 16.49 0.51 17.70; O130 17.53 0.03 17.70; C131 13.68 -0.32 17.60; O132 12.94 -1.17 17.35"}, "reactions": [{"sort": "addition of the face's O–H to its dmbd ligand and its Ru", "equation": "O–H* + Ru(dmbd)(CO)₃ → O–Ru(CO)₃(dmbd·H)*", "reacting_bonds": {"where_the_path's_search_began": "at an OH bonded to one Si, with that group's own hydrogen", "bonds_to_form": ["H107–C111", "Ru110–O106"], "bonds_to_break": ["O106–H107"], "bonds_free_to_break_or_stay": ["Ru110–C111"]}, "outcome": "One saddle was found on the path. Another proposed path has a saddle 0.34 eV lower in r²SCAN+rVV10, but was passed over, as its product was poorer or its other stages higher or not found.", "values": [{"quantity": "barrier, from the bound molecule to the highest saddle", "eV": {"r²SCAN+rVV10": 1.22, "HSE06-D3(BJ)": 1.28, "optB88-vdW": 1.19, "rev-vdW-DF2": 1.19, "ωB97M-V": 1.23, "r²SCAN+rVV10 in VASP": 1.22}, "agreement": "The slab's 5 methods with dispersion span 0.09 eV, or 7% of r²SCAN+rVV10's value."}, {"quantity": "energy of the highest saddle, from the reactants apart", "eV": {"r²SCAN+rVV10": 0.53, "HSE06-D3(BJ)": 0.51, "optB88-vdW": 0.3, "rev-vdW-DF2": 0.6, "ωB97M-V": 0.5, "r²SCAN+rVV10 in VASP": 0.52}, "agreement": "The slab's 5 methods with dispersion agree on the sign, and span 0.30 eV, or 57% of r²SCAN+rVV10's value."}, {"quantity": "reaction energy with all the products on the surface, from the reactants apart", "eV": {"r²SCAN+rVV10": -0.7, "HSE06-D3(BJ)": -0.66, "optB88-vdW": -0.91, "rev-vdW-DF2": -0.55, "ωB97M-V": -0.73, "r²SCAN+rVV10 in VASP": -0.71}, "agreement": "The slab's 5 methods with dispersion agree on the sign, and span 0.36 eV, or 51% of r²SCAN+rVV10's value."}], "states": [{"state": "the path's start", "is": "a minimum", "energy_eV": -0.62, "lengths_Å": {"H107–C111": 2.16, "Ru110–O106": 3.68, "O106–H107": 0.97, "Ru110–C111": 2.22}, "bonded_neighbours_Å": {"O106": "H107 0.97, Si71 1.60", "H107": "O106 0.97", "Ru110": "C129 1.91, C127 1.91, C131 1.92, C116 2.20, C111 2.22, C112 2.22, C114 2.22", "C111": "H118 1.08, H117 1.09, C112 1.44, Ru110 2.22"}, "bader_charges_e": {"O106": -1.47, "H107": 0.62, "Ru110": 0.86, "C111": -0.21, "sum over the atoms from the gas": 0.03}, "gap_eV": {"r²SCAN+rVV10": 4.14, "HSE06-D3(BJ)": 4.93}, "dipole_e_Å": -0.32}, {"state": "the saddle", "is": "a saddle", "energy_eV": 0.53, "lengths_Å": {"H107–C111": 1.22, "Ru110–O106": 2.97, "O106–H107": 1.56, "Ru110–C111": 2.38}, "angles_deg": {"O106–H107–C111": 160, "Ru110–C111–H107": 60, "H107–O106–Ru110": 41, "C111–Ru110–O106": 60}, "imaginary_wavenumber_per_cm": 151, "bonded_neighbours_Å": {"O106": "Si71 1.57", "H107": "C111 1.22", "Ru110": "C129 1.85, C127 1.92, C131 1.98, C112 2.18, C116 2.20, C114 2.24, C111 2.38", "C111": "H117 1.09, H118 1.09, H107 1.22, C112 1.49, Ru110 2.38"}, "bader_charges_e": {"O106": -1.54, "H107": 0.25, "Ru110": 0.96, "C111": -0.2, "sum over the atoms from the gas": 0.53}, "gap_eV": {"r²SCAN+rVV10": 3.39, "HSE06-D3(BJ)": 4.51}, "dipole_e_Å": 0.21}, {"state": "the path's end", "is": "a minimum", "energy_eV": -0.7, "lengths_Å": {"H107–C111": 1.08, "Ru110–O106": 2.06, "O106–H107": 2.39, "Ru110–C111": 3.19}, "bonded_neighbours_Å": {"O106": "Si71 1.57, Ru110 2.06", "H107": "C111 1.08", "Ru110": "C129 1.86, C131 1.92, C127 1.93, C116 2.22, C114 2.28, C112 2.34, O106 2.06", "C111": "H107 1.08, H117 1.09, H118 1.10, C112 1.51"}, "bader_charges_e": {"O106": -1.5, "H107": 0.01, "Ru110": 1.09, "C111": 0.07, "sum over the atoms from the gas": 0.7}, "gap_eV": {"r²SCAN+rVV10": 3.88, "HSE06-D3(BJ)": 4.83}, "dipole_e_Å": 0.23}], "vibrations_at_its_top": {"method": "r²SCAN+rVV10, harmonic, with imaginary wavenumbers written as negative", "moving_atoms": "C9H11O4Ru", "zero_point_energy_less_the_reactants_eV": -0.04, "wavenumbers_per_cm": [3218, 3151, 3130, 3128, 3122, 3106, 3082, 3034, 3032, 3010, 2136, 2082, 2048, 1757, 1509, 1505, 1490, 1474, 1466, 1456, 1434, 1401, 1397, 1373, 1346, 1244, 1201, 1192, 1048, 1044, 1017, 1009, 996, 949, 928, 903, 836, 824, 722, 624, 617, 588, 562, 539, 524, 503, 489, 471, 449, 442, 422, 419, 404, 385, 359, 317, 287, 245, 239, 209, 194, 177, 161, 123, 109, 106, 88, 72, 66, 59, 53, 38, 24, 18, -162]}, "positions_Å": {"the saddle": "Si71 10.37 0.69 14.58; O106 11.20 0.89 15.89; H107 12.59 1.57 16.03; Ru110 13.26 1.36 17.98; C111 13.68 2.02 15.73; C112 14.87 1.96 16.63; C113 15.79 3.13 16.68; C114 15.22 0.67 17.14; C115 16.46 0.44 17.94; C116 14.24 -0.35 17.00; H117 13.49 3.03 15.38; H118 13.80 1.34 14.88; H119 15.23 4.07 16.69; H120 16.46 3.12 17.53; H121 16.40 3.13 15.77; H122 16.72 1.28 18.58; H123 17.29 0.29 17.24; H124 16.37 -0.46 18.55; H125 14.41 -1.29 17.51; H126 13.64 -0.44 16.09; C127 12.77 3.10 18.63; O128 12.52 4.11 19.10; C129 13.80 0.90 19.69; O130 14.19 0.61 20.73; C131 11.52 0.46 18.24; O132 10.58 -0.09 18.55", "the path's end": "Si71 10.33 0.74 14.56; O106 11.21 0.98 15.84; H107 13.47 0.89 15.05; Ru110 11.71 0.59 17.80; C111 13.88 1.63 15.71; C112 13.87 1.21 17.16; C113 14.63 2.18 18.03; C114 13.84 -0.17 17.51; C115 14.67 -0.72 18.64; C116 12.91 -1.04 16.89; H117 13.33 2.56 15.55; H118 14.92 1.81 15.43; H119 14.33 3.20 17.78; H120 14.46 2.03 19.10; H121 15.71 2.10 17.85; H122 14.86 0.00 19.44; H123 15.64 -0.99 18.21; H124 14.23 -1.62 19.07; H125 12.86 -2.07 17.23; H126 12.59 -0.87 15.87; C127 11.00 2.33 18.23; O128 10.56 3.34 18.51; C129 12.10 0.30 19.60; O130 12.29 0.14 20.72; C131 10.07 -0.41 17.93; O132 9.10 -1.01 18.01"}}, {"sort": "loss of its CO to the gas", "equation": "Ru(dmbd)(CO)₃ → Ru(dmbd)(CO)₂* + CO", "reacting_bonds": {"where_the_path's_search_began": "at an OH bonded to one Si", "bonds_to_form": ["Ru110–O106"], "bonds_to_break": ["Ru110–C127"]}, "outcome": "One saddle was found on the path.", "values": [{"quantity": "barrier, from the bound molecule to the highest saddle", "eV": {"r²SCAN+rVV10": 1.62, "HSE06-D3(BJ)": 1.72, "optB88-vdW": 1.58, "rev-vdW-DF2": 1.57, "ωB97M-V": 1.65, "r²SCAN+rVV10 in VASP": 1.63}, "agreement": "The slab's 5 methods with dispersion span 0.15 eV, or 9% of r²SCAN+rVV10's value."}, {"quantity": "energy of the highest saddle, from the reactants apart", "eV": {"r²SCAN+rVV10": 0.94, "HSE06-D3(BJ)": 0.95, "optB88-vdW": 0.69, "rev-vdW-DF2": 0.98, "ωB97M-V": 0.92, "r²SCAN+rVV10 in VASP": 0.92}, "agreement": "The slab's 5 methods with dispersion agree on the sign, and span 0.29 eV, or 31% of r²SCAN+rVV10's value."}, {"quantity": "reaction energy with all the products on the surface, from the reactants apart", "eV": {"r²SCAN+rVV10": 0.67, "HSE06-D3(BJ)": 0.59, "optB88-vdW": 0.43, "rev-vdW-DF2": 0.77, "ωB97M-V": 0.41, "r²SCAN+rVV10 in VASP": 0.65}, "agreement": "The slab's 5 methods with dispersion agree on the sign, and span 0.36 eV, or 54% of r²SCAN+rVV10's value."}, {"quantity": "reaction energy with the by-product in the gas, from the reactants apart", "eV": {"r²SCAN+rVV10": 1.06, "HSE06-D3(BJ)": 0.97, "optB88-vdW": 0.87, "rev-vdW-DF2": 1.13, "ωB97M-V": 0.75, "r²SCAN+rVV10 in VASP": 1.05}, "agreement": "The slab's 5 methods with dispersion agree on the sign, and span 0.38 eV, or 36% of r²SCAN+rVV10's value."}, {"quantity": "desorption energy of the by-product, which includes the surface's relaxation afterwards, with no barrier searched for", "eV": {"r²SCAN+rVV10": 0.39, "HSE06-D3(BJ)": 0.38, "optB88-vdW": 0.44, "rev-vdW-DF2": 0.36, "ωB97M-V": 0.33, "r²SCAN+rVV10 in VASP": 0.4}, "agreement": "The slab's 5 methods with dispersion agree on the sign, and span 0.11 eV, or 28% of r²SCAN+rVV10's value."}], "notes": ["Where two minima follow each other on the path, the saddle between them wasn't located. They can differ in conformation or in bonding."], "states": [{"state": "the saddle", "is": "a saddle", "energy_eV": 0.94, "lengths_Å": {"Ru110–O106": 2.64, "Ru110–C127": 2.55}, "angles_deg": {"C127–Ru110–O106": 64}, "imaginary_wavenumber_per_cm": 97, "bonded_neighbours_Å": {"O106": "H107 0.98, Si71 1.62", "Ru110": "C129 1.88, C131 1.89, C116 2.10, C114 2.22, C111 2.22, C112 2.27", "C127": "O128 1.14"}, "bader_charges_e": {"O106": -1.47, "Ru110": 0.85, "C127": 1.03}, "gap_eV": {"r²SCAN+rVV10": 2.61, "HSE06-D3(BJ)": 3.41}, "dipole_e_Å": -0.18}, {"state": "the path's end", "is": "a minimum", "energy_eV": 0.67, "lengths_Å": {"Ru110–O106": 2.32, "Ru110–C127": 3.59}, "bonded_neighbours_Å": {"O106": "H107 0.97, Si71 1.63, Ru110 2.32", "Ru110": "C129 1.87, C131 1.87, C116 2.10, C114 2.20, C111 2.22, C112 2.24, O106 2.32", "C127": "O128 1.12"}, "bader_charges_e": {"O106": -1.45, "Ru110": 0.87, "C127": 1.18}, "gap_eV": {"r²SCAN+rVV10": 2.85, "HSE06-D3(BJ)": 3.8}, "dipole_e_Å": -0.41}, {"state": "the surface after the step", "is": "a minimum", "lengths_Å": {"Ru110–O106": 2.35}, "bonded_neighbours_Å": {"O106": "H107 0.96, Si71 1.64, Ru110 2.35", "Ru110": "C131 1.87, C129 1.88, C116 2.10, C114 2.19, C111 2.21, C112 2.23, O106 2.35"}, "bader_charges_e": {"O106": -1.42, "Ru110": 0.86}, "gap_eV": {"r²SCAN+rVV10": 3.14, "HSE06-D3(BJ)": 3.95}, "band_edges_from_the_vacuum_eV": {"r²SCAN+rVV10": {"highest_filled": -5.34, "lowest_empty": -2.21}, "HSE06-D3(BJ)": {"highest_filled": -5.83, "lowest_empty": -1.87}}, "dipole_e_Å": -0.47}]}], "rates": {"about": "Rates are by transition-state theory, from each named method's energies on r²SCAN+rVV10's structures, with a value for each temperature. The spread is the range of the methods' logarithms. rev-vdW-DF2 and optB88-vdW are close kin, so their agreement shows little. Gases are ideal, with their translation, rigid rotation, symmetry number and spin. Calculated vibrations are r²SCAN+rVV10's harmonic ones, of the whole molecule and of the surface's light atoms that it engages. A small imaginary one counts as real, and any under 50 cm⁻¹ is raised to that. Every site is taken to cover 0.2 nm², to match the calculated one, to ignore its neighbours and to trap each molecule that strikes it while it's empty. Desorption follows from that by detailed balance. “At once” marks a constant over kT/h, about 10¹³ s⁻¹, where this theory fails and no spread is given. A reaction's rate is how fast an unreacted site is converted for good, if that were its only reaction. A product can fall back until its by-product leaves, or until a further step uses it up, which is assumed to take a second. Only the time that a site spends unreacted is counted, so a rate can exceed that step's. The rate includes the wait for a molecule, so it can't exceed the collisions, and methods that all reach that limit may still differ on the barrier. Tunnelling, other conformers and a weakly bound molecule's free gliding are left out, so the spread isn't the whole error. These are single steps on an ideal face, and not rates of growth.", "celsius": [150, 250, 350, 450], "gas_pressure_Pa": 10, "log10_collisions_with_a_site_per_second": [4.2, 4.1, 4.1, 4.1], "the_whole_molecule": {"vibrations": "calculated", "entropy_of_adsorption_J_per_mol_K_at_250_C_and_1_bar": -205, "desorption": {"log10_rate_constant_per_second": {"r²SCAN+rVV10": [11.8, "at once", "at once", "at once"], "rev-vdW-DF2": [12.9, "at once", "at once", "at once"], "optB88-vdW": [9.3, 11.1, 12.3, 13.1], "HSE06-D3(BJ)": [10.8, 12.3, "at once", "at once"], "ωB97M-V": [11.3, 12.7, "at once", "at once"], "spread": [3.6, null, null, null]}}, "log10_share_of_sites_taken_if_it_did_not_react": {"r²SCAN+rVV10": [-7.6, -8.9, -9.9, -10.5], "rev-vdW-DF2": [-8.7, -9.9, -10.6, -11.2], "optB88-vdW": [-5.1, -7.0, -8.2, -9.1], "HSE06-D3(BJ)": [-6.6, -8.2, -9.2, -9.9], "ωB97M-V": [-7.1, -8.6, -9.6, -10.2], "spread": [3.6, 2.9, 2.4, 2.1]}}, "reactions": [{"equation": "O–H* + Ru(dmbd)(CO)₃ → O–Ru(CO)₃(dmbd·H)*", "note": "By r²SCAN+rVV10 at 250 °C its product mostly falls back, so its rate rests on the assumed further step, and would be higher if that is quicker.", "vibrations": "calculated", "over_its_transition_state_from_the_bound_molecule": {"log10_prefactor_per_second_at_250_C": 12.1, "arrhenius_activation_energy_eV_at_250_C": {"r²SCAN+rVV10": 1.14, "rev-vdW-DF2": 1.1, "optB88-vdW": 1.11, "HSE06-D3(BJ)": 1.2, "ωB97M-V": 1.14}, "log10_rate_constant_per_second": {"r²SCAN+rVV10": [-1.5, 1.1, 2.9, 4.1], "rev-vdW-DF2": [-1.1, 1.4, 3.1, 4.4], "optB88-vdW": [-1.1, 1.4, 3.1, 4.4], "HSE06-D3(BJ)": [-2.2, 0.5, 2.4, 3.7], "ωB97M-V": [-1.6, 1.1, 2.8, 4.1], "spread": [1.1, 0.9, 0.7, 0.7]}}, "log10_reverse_rate_constant_per_second": {"r²SCAN+rVV10": [-1.0, 1.6, 3.4, 4.7], "rev-vdW-DF2": [0.0, 2.4, 4.1, 5.2], "optB88-vdW": [-0.7, 1.8, 3.6, 4.8], "HSE06-D3(BJ)": [-0.2, 2.2, 3.9, 5.1], "ωB97M-V": [-1.0, 1.6, 3.4, 4.6], "spread": [1.0, 0.8, 0.7, 0.6]}, "log10_rate_of_first_reaching_its_product_per_site_per_second": {"r²SCAN+rVV10": [-9.1, -7.8, -7.0, -6.4], "rev-vdW-DF2": [-9.8, -8.5, -7.5, -6.8], "optB88-vdW": [-6.2, -5.6, -5.1, -4.7], "HSE06-D3(BJ)": [-8.8, -7.7, -6.8, -6.2], "ωB97M-V": [-8.7, -7.5, -6.7, -6.1], "spread": [3.6, 2.9, 2.4, 2.1]}, "log10_rate_per_site_per_second_if_it_were_the_only_reaction": {"r²SCAN+rVV10": [-9.1, -9.5, -10.4, -11.0], "rev-vdW-DF2": [-10.1, -10.9, -11.6, -12.0], "optB88-vdW": [-6.3, -7.4, -8.6, -9.5], "HSE06-D3(BJ)": [-9.0, -9.9, -10.7, -11.3], "ωB97M-V": [-8.7, -9.1, -10.1, -10.8], "spread": [3.8, 3.5, 3.0, 2.5]}}, {"equation": "Ru(dmbd)(CO)₃ → Ru(dmbd)(CO)₂* + CO", "vibrations": "calculated", "over_its_transition_state_from_the_bound_molecule": {"log10_prefactor_per_second_at_250_C": 13.1, "arrhenius_activation_energy_eV_at_250_C": {"r²SCAN+rVV10": 1.59, "rev-vdW-DF2": 1.54, "optB88-vdW": 1.55, "HSE06-D3(BJ)": 1.69, "ωB97M-V": 1.62}, "log10_rate_constant_per_second": {"r²SCAN+rVV10": [-5.8, -2.2, 0.2, 2.0], "rev-vdW-DF2": [-5.2, -1.7, 0.7, 2.4], "optB88-vdW": [-5.3, -1.8, 0.6, 2.4], "HSE06-D3(BJ)": [-7.0, -3.1, -0.5, 1.4], "ωB97M-V": [-6.1, -2.5, 0.0, 1.9], "spread": [1.8, 1.4, 1.2, 1.0]}}, "log10_reverse_rate_constant_per_second": {"r²SCAN+rVV10": [8.8, 9.4, 9.8, 10.1], "rev-vdW-DF2": [9.5, 10.0, 10.3, 10.5], "optB88-vdW": [9.0, 9.5, 9.9, 10.2], "HSE06-D3(BJ)": [7.7, 8.5, 9.0, 9.4], "ωB97M-V": [5.9, 7.0, 7.8, 8.4], "spread": [3.6, 3.0, 2.5, 2.1]}, "desorption_of_its_by_product": {"log10_prefactor_per_second_at_250_C": 15.4, "arrhenius_activation_energy_eV_at_250_C": {"r²SCAN+rVV10": 0.3, "rev-vdW-DF2": 0.27, "optB88-vdW": 0.35, "HSE06-D3(BJ)": 0.29}, "log10_rate_constant_per_second": {"r²SCAN+rVV10": [11.8, 12.5, 13.0, "at once"], "rev-vdW-DF2": [12.2, 12.8, "at once", "at once"], "optB88-vdW": [11.3, 12.1, 12.6, 13.0], "HSE06-D3(BJ)": [12.0, 12.7, 13.1, "at once"], "ωB97M-V": [12.5, "at once", "at once", "at once"], "spread": [1.2, null, null, null]}}, "log10_chance_that_a_colliding_molecule_reacts_before_it_leaves": {"r²SCAN+rVV10": [-17.6, -15.3, -13.7, -12.5], "rev-vdW-DF2": [-18.1, -15.7, -14.0, -12.8], "optB88-vdW": [-14.6, -12.9, -11.7, -10.8], "HSE06-D3(BJ)": [-17.8, -15.5, -13.8, -12.7], "ωB97M-V": [-17.5, -15.2, -13.6, -12.5], "spread": [3.5, 2.8, 2.3, 2.0]}, "log10_rate_per_site_per_second_if_it_were_the_only_reaction": {"r²SCAN+rVV10": [-13.4, -11.2, -9.6, -8.5], "rev-vdW-DF2": [-13.9, -11.5, -9.9, -8.7], "optB88-vdW": [-10.4, -8.7, -7.6, -6.7], "HSE06-D3(BJ)": [-13.6, -11.3, -9.7, -8.6], "ωB97M-V": [-13.3, -11.0, -9.5, -8.4], "spread": [3.5, 2.8, 2.3, 2.0]}}]}, "run_times": ["relaxations with a learned potential, and not DFT, 2 runs (132 atoms): 2 to 55 s each on one shared H100.", "anneals by molecular dynamics, and relaxations with a learned potential, and not DFT, 3 runs (130 to 132 atoms): 34 to 86 s each on one shared H100.", "search for poses with the learned potential PET-MAD-S 1.6.0 and D3 (132 atoms): 2,261 s on 16 vCPUs (AMD EPYC).", "r²SCAN+rVV10 relaxation in our DFT code, with the learned potential PET-MAD choosing the steps, 14 runs (109 to 132 atoms): 41 to 237 s each on 16 vCPUs (AMD EPYC, Intel Xeon).", "r²SCAN+rVV10 single point in our DFT code, with a search for lower electronic states, 15 runs (109 to 132 atoms): 47 to 186 s each on 16 vCPUs (AMD EPYC).", "r²SCAN+rVV10 relaxation of a molecule in our DFT code, with the learned potential PET-MAD choosing the steps (23 atoms): 43 s on 16 vCPUs (AMD EPYC).", "r²SCAN+rVV10 single point of a molecule in our DFT code, with a search for lower electronic states (23 atoms): 45 s on 16 vCPUs (AMD EPYC).", "search for the step's paths with the learned potential PET-MAD and D3(BJ), 2 runs (132 atoms): 2,918 to 7,904 s each on 16 vCPUs (AMD EPYC).", "first guesses at the step's saddles with the learned potential PET-MAD and D3(BJ), 2 runs (132 atoms): 520 to 555 s each on 16 vCPUs (AMD EPYC).", "searches for saddles and their ends with a learned potential, and not DFT, 6 runs (132 atoms): 16 to 304 s each on one shared H100.", "checks of the proposed structures with the learned potential PET-MAD and D3(BJ), 2 runs (132 atoms): 261 to 306 s each on 8 vCPUs (AMD EPYC, Intel Xeon).", "r²SCAN+rVV10 search for saddles and their ends in our DFT code, with the learned potential PET-MAD choosing the steps, 2 runs (132 atoms): 1,718 to 4,684 s each on 16 vCPUs (AMD EPYC).", "rev-vdW-DF2 single point of a molecule in our DFT code, with a search for lower electronic states (23 atoms): 19 s on 16 vCPUs (AMD EPYC).", "optB88-vdW single point of a molecule in our DFT code, with a search for lower electronic states (23 atoms): 19 s on 16 vCPUs (AMD EPYC).", "HSE06-D3(BJ) single point of a molecule in our DFT code, with a search for lower electronic states (23 atoms): 10 s on one H200.", "ωB97M-V single point of a molecule in our DFT code, with a search for lower electronic states (23 atoms): 23 s on one H200.", "rev-vdW-DF2 single point in our DFT code, with a search for lower electronic states, 2 runs (109 to 132 atoms): 34 to 66 s each on 16 vCPUs (AMD EPYC).", "optB88-vdW single point in our DFT code, with a search for lower electronic states, 2 runs (109 to 132 atoms): 43 to 71 s each on 16 vCPUs (AMD EPYC).", "HSE06-D3(BJ) single point in our DFT code, with a search for lower electronic states, 2 runs (109 to 132 atoms): 16 s each on one H200.", "ωB97M-V single point in our DFT code, with a search for lower electronic states, 2 runs (109 to 132 atoms): 32 to 48 s each on one H200.", "rev-vdW-DF2 single points on 3 structures in our DFT code, with a search for lower electronic states (132 atoms): 305 s on 16 vCPUs (Intel Xeon).", "optB88-vdW single points on 3 structures in our DFT code, with a search for lower electronic states (132 atoms): 145 s on 16 vCPUs (AMD EPYC).", "HSE06-D3(BJ) single points on 3 structures in our DFT code, with a search for lower electronic states (132 atoms): 36 s on one H200.", "ωB97M-V single points on 3 structures in our DFT code, with a search for lower electronic states (132 atoms): 115 s on one H200.", "r²SCAN+rVV10 relaxation of a molecule in our DFT code, with the learned potential PET-MAD choosing the steps (2 atoms): 11 s on 8 vCPUs (AMD EPYC).", "r²SCAN+rVV10 single point of a molecule in our DFT code, with a search for lower electronic states (2 atoms): 17 s on 8 vCPUs (AMD EPYC).", "rev-vdW-DF2 single point of a molecule in our DFT code, with a search for lower electronic states (2 atoms): 20 s on 8 vCPUs (AMD EPYC).", "optB88-vdW single point of a molecule in our DFT code, with a search for lower electronic states (2 atoms): 11 s on 8 vCPUs (AMD EPYC).", "HSE06-D3(BJ) single point of a molecule in our DFT code, with a search for lower electronic states (2 atoms): 10 s on 8 vCPUs (AMD EPYC).", "ωB97M-V single point of a molecule in our DFT code, with a search for lower electronic states (2 atoms): 43 s on 8 vCPUs (AMD EPYC).", "rev-vdW-DF2 single points on 4 structures in our DFT code, with a search for lower electronic states (132 atoms): 259 s on 16 vCPUs (AMD EPYC).", "optB88-vdW single points on 4 structures in our DFT code, with a search for lower electronic states (132 atoms): 628 s on 16 vCPUs (Intel Xeon).", "HSE06-D3(BJ) single points on 4 structures in our DFT code, with a search for lower electronic states (132 atoms): 82 s on one H200.", "ωB97M-V single points on 4 structures in our DFT code, with a search for lower electronic states (132 atoms): 137 s on one H200.", "r²SCAN+rVV10 force constants by finite differences in our DFT code, 15 runs (23 to 132 atoms): 55 to 2,703 s each on 16 vCPUs (AMD EPYC, Intel Xeon).", "r²SCAN+rVV10 force constants by finite differences in our DFT code (2 atoms): 196 s on 8 vCPUs (Intel Xeon)."]}